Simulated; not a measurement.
{"material": "amorphous La₀.₅Sc₀.₅O₀.₉₁N₀.₃₉ on GaN", "family": "amorphous insulators on GaN and silicon carbide", "design": {"channel": "GaN", "host": "La", "guest": "Sc", "share": 0.5, "nitrogen": 0.3}, "what": "one periodic stack of amorphous La₀.₅Sc₀.₅O₀.₉₁N₀.₃₉ and GaN(0001), with two interfaces", "formula": "Ga120La23Sc23H18N140O48", "method": "Quenched from the melt with the learned potential PET-MAD, and partly relaxed in r²SCAN with the channel's inner planes held. The barriers use this stack's line-up, HSE06 edges for the channel, and dielectric-dependent PBE0 edges for the vibrating glass. The channel is two mirrored halves, whose backs are capped with hydrogen and face each other across a gap.", "check_against_measurements": {"summary": "Barriers for holes were compared with 18 photoemission values from three groups, mostly of simple oxides on GaN. A change of insulator within one group's values was 0.63 eV off, against 1.03 eV for predicting no change, but among the metal oxides alone it was hardly better than predicting no change. Barriers for electrons failed the same check (1.6 eV off, no better than no change), and oxynitrides, the interface's own dipole and the other properties are unchecked.", "properties": {"barrier for holes": {"bar": "missed, with an error in a change of 0.63 eV, where 0.5 was allowed and predicting no change gives 1.03", "least_change_taken_as_resolved": "0.65 eV"}}, "failed": {"barrier for electrons": "an error in a change of 1.63 eV, against a bar of 0.50 and 1.60 for predicting no change"}}, "known_limit": "Against 12 measured cases on GaN and SiC, ten of this method's conduction edges were within about 0.8 eV, as often high as low. MgO's was about 3 eV too low, and that of an oxide of Al and Ti 1.5 eV too high. So a change in the barrier for electrons between insulators was no better than predicting none.", "caveats": ["By our own rule, a cell is partly crystallised if its cations' strongest Bragg peak is over half a perfect crystal's. Glassy ones have 0.15 to 0.4 of it, and some lie between.", "The hybrid's gaps of these glasses can miss those of real films by about 2 eV either way. Silica's is 9.9 eV against a measured 8.9 (Afanas'ev and Stesmans, 2000), and MgO's barriers on GaN are 2.3 eV for holes and 0.1 for electrons, against a measured 1.2 and 2.8 (Supardan and colleagues, 2019)."], "against_photoemission": "This very pair wasn't compared. In the check's La₂O₃ on GaN, the barrier for holes is 0.97 eV below one group's measured value. Nitrogen moves the valence edge, and this design may miss by another amount.", "quench_ps": 13.8, "partly_crystallised": false, "strongest_bragg_peak_of_the_cations": 0.234, "barriers_ev": {"electrons": 1.073, "holes": -0.628}, "r2scan_gap_at_one_k_point_ev": 1.37, "largest_force_left_ev_angstrom": 0.032, "structure_from_learned_potential": {"lattice_angstrom": [[9.567, 5.524, 0.0], [-9.567, 5.524, 0.0], [0.0, 0.0, 49.01]], "sites_fractional": [["Ga", 0.9999, 0.5022, 0.5733], ["Ga", 0.1668, 0.8433, 0.5752], ["Ga", 0.0049, 0.0154, 0.5724], ["Ga", 0.1465, 0.2999, 0.5756], ["Ga", 0.3268, 0.6671, 0.5757], ["Ga", 0.3358, 0.1659, 0.5699], ["Ga", 0.4917, 0.4945, 0.5659], ["Ga", 0.6719, 0.8363, 0.5753], ["Ga", 0.4996, 0.0023, 0.5742], ["Ga", 0.6634, 0.3367, 0.5754], ["Ga", 0.8306, 0.6671, 0.5644], ["Ga", 0.8266, 0.1668, 0.5716], ["N", 0.1636, 0.6718, 0.5606], ["N", 0.3334, 0.9974, 0.5587], ["N", 0.173, 0.1648, 0.5557], ["N", 0.32, 0.4906, 0.5635], ["N", 0.5004, 0.8306, 0.5621], ["N", 0.5023, 0.3355, 0.5579], ["N", 0.6603, 0.6647, 0.5594], ["N", 0.8313, 0.0016, 0.5589], ["N", 0.6618, 0.1696, 0.5594], ["N", 0.8325, 0.5001, 0.5591], ["N", 0.9963, 0.8391, 0.5603], ["N", 0.9997, 0.3335, 0.5606], ["Ga", 0.1662, 0.6679, 0.5205], ["Ga", 0.3337, 0.9991, 0.5195], ["Ga", 0.1676, 0.1671, 0.5178], ["Ga", 0.3284, 0.4985, 0.5201], ["Ga", 0.5002, 0.8336, 0.5211], ["Ga", 0.5008, 0.3317, 0.5184], ["Ga", 0.6654, 0.6683, 0.518], ["Ga", 0.8332, 0.0004, 0.5195], ["Ga", 0.6653, 0.1664, 0.5199], ["Ga", 0.8331, 0.497, 0.5189], ["Ga", 0.0032, 0.8372, 0.5192], ["Ga", 0.0002, 0.333, 0.5202], ["N", 0.0, 0.5, 0.5064], ["N", 0.1667, 0.8333, 0.5064], ["N", 0.0, 0.0, 0.5064], ["N", 0.1667, 0.3333, 0.5064], ["N", 0.3333, 0.6667, 0.5064], ["N", 0.3333, 0.1667, 0.5064], ["N", 0.5, 0.5, 0.5064], ["N", 0.6667, 0.8333, 0.5064], ["N", 0.5, 0.0, 0.5064], ["N", 0.6667, 0.3333, 0.5064], ["N", 0.8333, 0.6667, 0.5064], ["N", 0.8333, 0.1667, 0.5064], ["Ga", 0.0, 0.5, 0.4665], ["Ga", 0.1667, 0.8333, 0.4665], ["Ga", 0.0, 0.0, 0.4665], ["Ga", 0.1667, 0.3333, 0.4665], ["Ga", 0.3333, 0.6667, 0.4665], ["Ga", 0.3333, 0.1667, 0.4665], ["Ga", 0.5, 0.5, 0.4665], ["Ga", 0.6667, 0.8333, 0.4665], ["Ga", 0.5, 0.0, 0.4665], ["Ga", 0.6667, 0.3333, 0.4665], ["Ga", 0.8333, 0.6667, 0.4665], ["Ga", 0.8333, 0.1667, 0.4665], ["N", 0.1667, 0.6667, 0.4534], ["N", 0.3333, 1.0, 0.4534], ["N", 0.1667, 0.1667, 0.4534], ["N", 0.3333, 0.5, 0.4534], ["N", 0.5, 0.8333, 0.4534], ["N", 0.5, 0.3333, 0.4534], ["N", 0.6667, 0.6667, 0.4534], ["N", 0.8333, 1.0, 0.4534], ["N", 0.6667, 0.1667, 0.4534], ["N", 0.8333, 0.5, 0.4534], ["N", 0.0, 0.8333, 0.4534], ["N", 1.0, 0.3333, 0.4534], ["Ga", 0.1667, 0.6667, 0.4135], ["Ga", 0.3333, 1.0, 0.4135], ["Ga", 0.1667, 0.1667, 0.4135], ["Ga", 0.3333, 0.5, 0.4135], ["Ga", 0.5, 0.8333, 0.4135], ["Ga", 0.5, 0.3333, 0.4135], ["Ga", 0.6667, 0.6667, 0.4135], ["Ga", 0.8333, 1.0, 0.4135], ["Ga", 0.6667, 0.1667, 0.4135], ["Ga", 0.8333, 0.5, 0.4135], ["Ga", 0.0, 0.8333, 0.4135], ["Ga", 1.0, 0.3333, 0.4135], ["N", 0.0, 0.5, 0.4004], ["N", 0.1667, 0.8333, 0.4004], ["N", 0.0, 0.0, 0.4004], ["N", 0.1667, 0.3333, 0.4004], ["N", 0.3333, 0.6667, 0.4004], ["N", 0.3333, 0.1667, 0.4004], ["N", 0.5, 0.5, 0.4004], ["N", 0.6667, 0.8333, 0.4004], ["N", 0.5, 0.0, 0.4004], ["N", 0.6667, 0.3333, 0.4004], ["N", 0.8333, 0.6667, 0.4004], ["N", 0.8333, 0.1667, 0.4004], ["Ga", 0.0, 0.5, 0.3605], ["Ga", 0.1667, 0.8333, 0.3605], ["Ga", 0.0, 0.0, 0.3605], ["Ga", 0.1667, 0.3333, 0.3605], ["Ga", 0.3333, 0.6667, 0.3605], ["Ga", 0.3333, 0.1667, 0.3605], ["Ga", 0.5, 0.5, 0.3605], ["Ga", 0.6667, 0.8333, 0.3605], ["Ga", 0.5, 0.0, 0.3605], ["Ga", 0.6667, 0.3333, 0.3605], ["Ga", 0.8333, 0.6667, 0.3605], ["Ga", 0.8333, 0.1667, 0.3605], ["N", 0.1667, 0.6667, 0.3475], ["N", 0.3333, 1.0, 0.3475], ["N", 0.1667, 0.1667, 0.3475], ["N", 0.3333, 0.5, 0.3475], ["N", 0.5, 0.8333, 0.3475], ["N", 0.5, 0.3333, 0.3475], ["N", 0.6667, 0.6667, 0.3475], ["N", 0.8333, 1.0, 0.3475], ["N", 0.6667, 0.1667, 0.3475], ["N", 0.8333, 0.5, 0.3475], ["N", 0.0, 0.8333, 0.3475], ["N", 1.0, 0.3333, 0.3475], ["H", 0.3333, 1.0, 0.3266], ["H", 0.1667, 0.1667, 0.3266], ["H", 0.3333, 0.5, 0.3266], ["H", 0.5, 0.8333, 0.3266], ["H", 0.6667, 0.6667, 0.3266], ["H", 0.6667, 0.1667, 0.3266], ["H", 0.8333, 0.5, 0.3266], ["H", 0.0, 0.8333, 0.3266], ["H", 1.0, 0.3333, 0.3266], ["Ga", 0.999, 0.4999, 0.9984], ["Ga", 0.1711, 0.8324, 0.9978], ["Ga", 0.0019, 0.9983, 0.0006], ["Ga", 0.1699, 0.3322, 0.0012], ["Ga", 0.3315, 0.6628, 0.001], ["Ga", 0.335, 0.1692, 0.0007], ["Ga", 0.5021, 0.5048, 0.0006], ["Ga", 0.6664, 0.8337, 0.9976], ["Ga", 0.5042, 0.9997, 0.0095], ["Ga", 0.666, 0.3316, 0.9973], ["Ga", 0.8348, 0.6674, 0.9999], ["Ga", 0.8381, 0.1682, 0.9979], ["N", 0.1665, 0.6665, 0.0131], ["N", 0.3355, 0.0012, 0.0131], ["N", 0.1676, 0.164, 0.0137], ["N", 0.3344, 0.4993, 0.0139], ["N", 0.5007, 0.8301, 0.0135], ["N", 0.5013, 0.3354, 0.0128], ["N", 0.6696, 0.6714, 0.0125], ["N", 0.8331, 0.9993, 0.0118], ["N", 0.6723, 0.1685, 0.0129], ["N", 0.8313, 0.498, 0.0126], ["N", 0.0047, 0.8327, 0.0127], ["N", 0.0013, 0.3335, 0.0127], ["Ga", 0.1658, 0.6664, 0.0527], ["Ga", 0.3306, 0.9997, 0.0539], ["Ga", 0.1665, 0.1664, 0.0534], ["Ga", 0.3335, 0.4993, 0.0534], ["Ga", 0.5004, 0.8301, 0.0541], ["Ga", 0.5008, 0.334, 0.0527], ["Ga", 0.6676, 0.6676, 0.0527], ["Ga", 0.8332, 0.0, 0.0522], ["Ga", 0.6709, 0.1707, 0.0536], ["Ga", 0.8335, 0.4999, 0.0524], ["Ga", 0.0005, 0.8329, 0.0527], ["Ga", 0.0001, 0.3338, 0.0526], ["N", 0.0, 0.5, 0.0661], ["N", 0.1667, 0.8333, 0.0661], ["N", 0.0, 0.0, 0.0661], ["N", 0.1667, 0.3333, 0.0661], ["N", 0.3333, 0.6667, 0.0661], ["N", 0.3333, 0.1667, 0.0661], ["N", 0.5, 0.5, 0.0661], ["N", 0.6667, 0.8333, 0.0661], ["N", 0.5, 0.0, 0.0661], ["N", 0.6667, 0.3333, 0.0661], ["N", 0.8333, 0.6667, 0.0661], ["N", 0.8333, 0.1667, 0.0661], ["Ga", 0.0, 0.5, 0.106], ["Ga", 0.1667, 0.8333, 0.106], ["Ga", 0.0, 0.0, 0.106], ["Ga", 0.1667, 0.3333, 0.106], ["Ga", 0.3333, 0.6667, 0.106], ["Ga", 0.3333, 0.1667, 0.106], ["Ga", 0.5, 0.5, 0.106], ["Ga", 0.6667, 0.8333, 0.106], ["Ga", 0.5, 0.0, 0.106], ["Ga", 0.6667, 0.3333, 0.106], ["Ga", 0.8333, 0.6667, 0.106], ["Ga", 0.8333, 0.1667, 0.106], ["N", 0.1667, 0.6667, 0.119], ["N", 0.3333, 1.0, 0.119], ["N", 0.1667, 0.1667, 0.119], ["N", 0.3333, 0.5, 0.119], ["N", 0.5, 0.8333, 0.119], ["N", 0.5, 0.3333, 0.119], ["N", 0.6667, 0.6667, 0.119], ["N", 0.8333, 1.0, 0.119], ["N", 0.6667, 0.1667, 0.119], ["N", 0.8333, 0.5, 0.119], ["N", 0.0, 0.8333, 0.119], ["N", 1.0, 0.3333, 0.119], ["Ga", 0.1667, 0.6667, 0.159], ["Ga", 0.3333, 1.0, 0.159], ["Ga", 0.1667, 0.1667, 0.159], ["Ga", 0.3333, 0.5, 0.159], ["Ga", 0.5, 0.8333, 0.159], ["Ga", 0.5, 0.3333, 0.159], ["Ga", 0.6667, 0.6667, 0.159], ["Ga", 0.8333, 1.0, 0.159], ["Ga", 0.6667, 0.1667, 0.159], ["Ga", 0.8333, 0.5, 0.159], ["Ga", 0.0, 0.8333, 0.159], ["Ga", 1.0, 0.3333, 0.159], ["N", 0.0, 0.5, 0.172], ["N", 0.1667, 0.8333, 0.172], ["N", 0.0, 0.0, 0.172], ["N", 0.1667, 0.3333, 0.172], ["N", 0.3333, 0.6667, 0.172], ["N", 0.3333, 0.1667, 0.172], ["N", 0.5, 0.5, 0.172], ["N", 0.6667, 0.8333, 0.172], ["N", 0.5, 0.0, 0.172], ["N", 0.6667, 0.3333, 0.172], ["N", 0.8333, 0.6667, 0.172], ["N", 0.8333, 0.1667, 0.172], ["Ga", 0.0, 0.5, 0.212], ["Ga", 0.1667, 0.8333, 0.212], ["Ga", 0.0, 0.0, 0.212], ["Ga", 0.1667, 0.3333, 0.212], ["Ga", 0.3333, 0.6667, 0.212], ["Ga", 0.3333, 0.1667, 0.212], ["Ga", 0.5, 0.5, 0.212], ["Ga", 0.6667, 0.8333, 0.212], ["Ga", 0.5, 0.0, 0.212], ["Ga", 0.6667, 0.3333, 0.212], ["Ga", 0.8333, 0.6667, 0.212], ["Ga", 0.8333, 0.1667, 0.212], ["N", 0.1667, 0.6667, 0.225], ["N", 0.3333, 1.0, 0.225], ["N", 0.1667, 0.1667, 0.225], ["N", 0.3333, 0.5, 0.225], ["N", 0.5, 0.8333, 0.225], ["N", 0.5, 0.3333, 0.225], ["N", 0.6667, 0.6667, 0.225], ["N", 0.8333, 1.0, 0.225], ["N", 0.6667, 0.1667, 0.225], ["N", 0.8333, 0.5, 0.225], ["N", 0.0, 0.8333, 0.225], ["N", 1.0, 0.3333, 0.225], ["H", 0.3333, 1.0, 0.2458], ["H", 0.1667, 0.1667, 0.2458], ["H", 0.3333, 0.5, 0.2458], ["H", 0.5, 0.8333, 0.2458], ["H", 0.6667, 0.6667, 0.2458], ["H", 0.6667, 0.1667, 0.2458], ["H", 0.8333, 0.5, 0.2458], ["H", 0.0, 0.8333, 0.2458], ["H", 1.0, 0.3333, 0.2458], ["O", 0.8079, 0.1593, 0.6092], ["N", 0.1686, 0.956, 0.8135], ["O", 0.5326, 0.7892, 0.6901], ["O", 0.9798, 0.495, 0.6113], ["O", 0.3362, 0.6584, 0.9636], ["N", 0.4468, 0.0984, 0.8987], ["Sc", 0.8095, 0.313, 0.63], ["La", 0.4366, 0.0271, 0.9433], ["N", 0.8272, 0.2484, 0.7205], ["La", 0.5974, 0.0373, 0.6853], ["O", 0.2851, 0.5008, 0.6629], ["N", 0.7726, 0.9711, 0.8117], ["La", 0.8391, 0.9906, 0.9322], ["O", 0.1565, 0.5019, 0.9137], ["N", 0.0007, 0.502, 0.9598], ["N", 0.1742, 0.1392, 0.7377], ["O", 0.9852, 0.4148, 0.8478], ["La", 0.207, 0.3482, 0.8808], ["O", 0.8554, 0.534, 0.7386], ["Sc", 0.4687, 0.6995, 0.8466], ["Sc", 0.1786, 0.1632, 0.9389], ["O", 0.8685, 0.9634, 0.7155], ["O", 0.3324, 0.2121, 0.6585], ["La", 0.3076, 0.0156, 0.7719], ["Sc", 0.0015, 0.9528, 0.7412], ["La", 0.6764, 0.0703, 0.7532], ["O", 0.8466, 0.6755, 0.9616], ["Sc", 0.9186, 0.6802, 0.7696], ["N", 0.1522, 0.4455, 0.719], ["N", 0.4707, 0.3737, 0.7113], ["La", 0.4438, 0.3954, 0.8209], ["O", 0.5042, 0.5207, 0.9628], ["O", 0.4993, 0.6451, 0.8055], ["Sc", 0.6195, 0.0198, 0.8148], ["O", 0.9799, 0.0264, 0.8554], ["O", 0.0177, 0.6101, 0.7944], ["O", 0.3478, 0.1852, 0.6067], ["O", 0.4615, 0.9056, 0.7859], ["O", 0.191, 0.318, 0.8288], ["Sc", 0.1704, 0.0716, 0.6289], ["Sc", 0.0262, 0.8268, 0.9418], ["La", 0.9906, 0.2269, 0.6946], ["O", 0.7968, 0.0457, 0.6642], ["Sc", 0.1871, 0.6623, 0.9429], ["O", 0.3405, 0.1689, 0.9619], ["Sc", 0.5023, 0.3625, 0.9451], ["O", 0.0891, 0.9808, 0.914], ["La", 0.0266, 0.0697, 0.81], ["O", 0.6896, 0.7276, 0.8439], ["N", 0.2003, 0.8458, 0.959], ["O", 0.3443, 0.3024, 0.9139], ["O", 0.3847, 0.816, 0.9162], ["O", 0.9514, 0.6629, 0.8496], ["La", 0.9577, 0.7052, 0.6367], ["Sc", 0.765, 0.9265, 0.8559], ["O", 0.3943, 0.99, 0.6644], ["Sc", 0.4267, 0.9233, 0.8808], ["La", 0.8118, 0.4353, 0.6921], ["O", 0.7277, 0.825, 0.8977], ["La", 0.4648, 0.4482, 0.6676], ["N", 0.2074, 0.4883, 0.7786], ["Sc", 0.3075, 0.8472, 0.6323], ["O", 0.04, 0.2068, 0.9156], ["N", 0.7193, 0.5566, 0.7907], ["O", 0.2333, 0.839, 0.8646], ["N", 0.1568, 0.8778, 0.6131], ["La", 0.7585, 0.8225, 0.6805], ["O", 0.9759, 0.9329, 0.6491], ["Sc", 0.0321, 0.3422, 0.9439], ["O", 0.6565, 0.2503, 0.6635], ["Sc", 0.4986, 0.2961, 0.886], ["O", 0.0103, 0.9927, 0.9625], ["N", 0.5688, 0.9191, 0.8538], ["O", 0.4807, 0.0084, 0.6117], ["Sc", 0.8644, 0.0259, 0.6264], ["N", 0.7016, 0.2224, 0.7892], ["O", 0.7335, 0.8409, 0.6104], ["La", 0.4874, 0.6671, 0.929], ["O", 0.6424, 0.4614, 0.9125], ["O", 0.6491, 0.8425, 0.9598], ["O", 0.6295, 0.4166, 0.8537], ["O", 0.3414, 0.2463, 0.8597], ["N", 0.1448, 0.6847, 0.6588], ["Sc", 0.7141, 0.7445, 0.8022], ["N", 0.6602, 0.3486, 0.6131], ["La", 0.6194, 0.3562, 0.7559], ["Sc", 0.1402, 0.5239, 0.6386], ["Sc", 0.131, 0.4523, 0.8184], ["O", 0.4088, 0.2771, 0.781], ["O", 0.9662, 0.6544, 0.913], ["Sc", 0.823, 0.5008, 0.9434], ["O", 0.0996, 0.8406, 0.7472], ["La", 0.2853, 0.6566, 0.6947], ["N", 0.0604, 0.1437, 0.6049], ["O", 0.8915, 0.8542, 0.7762], ["O", 0.765, 0.6091, 0.6704], ["O", 0.9532, 0.3782, 0.6623], ["N", 0.4941, 0.0941, 0.7325], ["La", 0.3336, 0.1215, 0.7027], ["O", 0.8521, 0.173, 0.9599], ["N", 0.2706, 0.6566, 0.8297], ["O", 0.4138, 0.5641, 0.877], ["N", 0.6507, 0.3199, 0.9593], ["La", 0.7682, 0.6404, 0.8802], ["Sc", 0.1303, 0.7638, 0.8249], ["La", 0.0045, 0.4375, 0.753], ["O", 0.2978, 0.6719, 0.6126], ["La", 0.1789, 0.0126, 0.87], ["O", 0.171, 0.3129, 0.9637], ["Sc", 0.3551, 0.6871, 0.7913], ["La", 0.0917, 0.6024, 0.8781], ["Sc", 0.4921, 0.1792, 0.6318], ["La", 0.3015, 0.379, 0.7454], ["La", 0.8048, 0.4396, 0.8223]]}, "structure_after_r2scan": {"lattice_angstrom": [[9.567, 5.524, 0.0], [-9.567, 5.524, 0.0], [0.0, 0.0, 49.01]], "sites_fractional": [["Ga", 0.0012, 0.5025, 0.5735], ["Ga", 0.1681, 0.8435, 0.5758], ["Ga", 0.006, 0.0156, 0.5726], ["Ga", 0.1465, 0.2998, 0.5757], ["Ga", 0.3278, 0.6687, 0.5759], ["Ga", 0.3365, 0.1662, 0.5703], ["Ga", 0.4929, 0.4944, 0.5666], ["Ga", 0.6724, 0.8369, 0.5748], ["Ga", 0.4999, 0.003, 0.5743], ["Ga", 0.6642, 0.3359, 0.575], ["Ga", 0.831, 0.6672, 0.5652], ["Ga", 0.827, 0.167, 0.5716], ["N", 0.1646, 0.6721, 0.5606], ["N", 0.334, 0.998, 0.5588], ["N", 0.1738, 0.1652, 0.5559], ["N", 0.3214, 0.4918, 0.5635], ["N", 0.5011, 0.8317, 0.5619], ["N", 0.5023, 0.3354, 0.5579], ["N", 0.6609, 0.6649, 0.5593], ["N", 0.8328, 0.0024, 0.5588], ["N", 0.6624, 0.1687, 0.5591], ["N", 0.8341, 0.5012, 0.5591], ["N", 0.9971, 0.8392, 0.5605], ["N", 0.0002, 0.3336, 0.5604], ["Ga", 0.1663, 0.6681, 0.5208], ["Ga", 0.3337, 0.9992, 0.5198], ["Ga", 0.1679, 0.1672, 0.518], ["Ga", 0.3283, 0.4984, 0.5205], ["Ga", 0.5001, 0.8339, 0.5212], ["Ga", 0.5006, 0.3318, 0.5186], ["Ga", 0.6655, 0.6681, 0.5183], ["Ga", 0.8334, 0.0007, 0.5197], ["Ga", 0.6653, 0.1662, 0.52], ["Ga", 0.8333, 0.4974, 0.5192], ["Ga", 0.0031, 0.8371, 0.5196], ["Ga", 0.0003, 0.3332, 0.5203], ["N", 0.0, 0.5, 0.5064], ["N", 0.1667, 0.8333, 0.5064], ["N", 0.0, 0.0, 0.5064], ["N", 0.1667, 0.3333, 0.5064], ["N", 0.3333, 0.6667, 0.5064], ["N", 0.3333, 0.1667, 0.5064], ["N", 0.5, 0.5, 0.5064], ["N", 0.6667, 0.8333, 0.5064], ["N", 0.5, 0.0, 0.5064], ["N", 0.6667, 0.3333, 0.5064], ["N", 0.8333, 0.6667, 0.5064], ["N", 0.8333, 0.1667, 0.5064], ["Ga", 0.0, 0.5, 0.4665], ["Ga", 0.1667, 0.8333, 0.4665], ["Ga", 0.0, 0.0, 0.4665], ["Ga", 0.1667, 0.3333, 0.4665], ["Ga", 0.3333, 0.6667, 0.4665], ["Ga", 0.3333, 0.1667, 0.4665], ["Ga", 0.5, 0.5, 0.4665], ["Ga", 0.6667, 0.8333, 0.4665], ["Ga", 0.5, 0.0, 0.4665], ["Ga", 0.6667, 0.3333, 0.4665], ["Ga", 0.8333, 0.6667, 0.4665], ["Ga", 0.8333, 0.1667, 0.4665], ["N", 0.1667, 0.6667, 0.4534], ["N", 0.3333, 1.0, 0.4534], ["N", 0.1667, 0.1667, 0.4534], ["N", 0.3333, 0.5, 0.4534], ["N", 0.5, 0.8333, 0.4534], ["N", 0.5, 0.3333, 0.4534], ["N", 0.6667, 0.6667, 0.4534], ["N", 0.8333, 1.0, 0.4534], ["N", 0.6667, 0.1667, 0.4534], ["N", 0.8333, 0.5, 0.4534], ["N", 0.0, 0.8333, 0.4534], ["N", 1.0, 0.3333, 0.4534], ["Ga", 0.1667, 0.6667, 0.4135], ["Ga", 0.3333, 1.0, 0.4135], ["Ga", 0.1667, 0.1667, 0.4135], ["Ga", 0.3333, 0.5, 0.4135], ["Ga", 0.5, 0.8333, 0.4135], ["Ga", 0.5, 0.3333, 0.4135], ["Ga", 0.6667, 0.6667, 0.4135], ["Ga", 0.8333, 1.0, 0.4135], ["Ga", 0.6667, 0.1667, 0.4135], ["Ga", 0.8333, 0.5, 0.4135], ["Ga", 0.0, 0.8333, 0.4135], ["Ga", 1.0, 0.3333, 0.4135], ["N", 0.0, 0.5, 0.4004], ["N", 0.1667, 0.8333, 0.4004], ["N", 0.0, 0.0, 0.4004], ["N", 0.1667, 0.3333, 0.4004], ["N", 0.3333, 0.6667, 0.4004], ["N", 0.3333, 0.1667, 0.4004], ["N", 0.5, 0.5, 0.4004], ["N", 0.6667, 0.8333, 0.4004], ["N", 0.5, 0.0, 0.4004], ["N", 0.6667, 0.3333, 0.4004], ["N", 0.8333, 0.6667, 0.4004], ["N", 0.8333, 0.1667, 0.4004], ["Ga", 0.0, 0.5, 0.3605], ["Ga", 0.1667, 0.8333, 0.3605], ["Ga", 0.0, 0.0, 0.3605], ["Ga", 0.1667, 0.3333, 0.3605], ["Ga", 0.3333, 0.6667, 0.3605], ["Ga", 0.3333, 0.1667, 0.3605], ["Ga", 0.5, 0.5, 0.3605], ["Ga", 0.6667, 0.8333, 0.3605], ["Ga", 0.5, 0.0, 0.3605], ["Ga", 0.6667, 0.3333, 0.3605], ["Ga", 0.8333, 0.6667, 0.3605], ["Ga", 0.8333, 0.1667, 0.3605], ["N", 0.1667, 0.6667, 0.3475], ["N", 0.3333, 1.0, 0.3475], ["N", 0.1667, 0.1667, 0.3475], ["N", 0.3333, 0.5, 0.3475], ["N", 0.5, 0.8333, 0.3475], ["N", 0.5, 0.3333, 0.3475], ["N", 0.6667, 0.6667, 0.3475], ["N", 0.8333, 1.0, 0.3475], ["N", 0.6667, 0.1667, 0.3475], ["N", 0.8333, 0.5, 0.3475], ["N", 0.0, 0.8333, 0.3475], ["N", 1.0, 0.3333, 0.3475], ["H", 0.3333, 1.0, 0.3266], ["H", 0.1667, 0.1667, 0.3266], ["H", 0.3333, 0.5, 0.3266], ["H", 0.5, 0.8333, 0.3266], ["H", 0.6667, 0.6667, 0.3266], ["H", 0.6667, 0.1667, 0.3266], ["H", 0.8333, 0.5, 0.3266], ["H", 0.0, 0.8333, 0.3266], ["H", 1.0, 0.3333, 0.3266], ["Ga", 0.9987, 0.4988, 0.9985], ["Ga", 0.1706, 0.8318, 0.9979], ["Ga", 0.0014, 0.9979, 0.0002], ["Ga", 0.1696, 0.3316, 0.0011], ["Ga", 0.3314, 0.6623, 0.0007], ["Ga", 0.3351, 0.1694, 0.0006], ["Ga", 0.5018, 0.5051, 0.0001], ["Ga", 0.6657, 0.8336, 0.9972], ["Ga", 0.5037, 0.9996, 0.0094], ["Ga", 0.6662, 0.3325, 0.9976], ["Ga", 0.8347, 0.6671, 0.9999], ["Ga", 0.8378, 0.1679, 0.9978], ["N", 0.1669, 0.6659, 0.0132], ["N", 0.3356, 0.0016, 0.0133], ["N", 0.1673, 0.1634, 0.0137], ["N", 0.3343, 0.499, 0.0139], ["N", 0.5004, 0.8301, 0.0135], ["N", 0.5009, 0.336, 0.013], ["N", 0.6694, 0.6715, 0.0125], ["N", 0.8329, 0.9988, 0.0118], ["N", 0.672, 0.1679, 0.0129], ["N", 0.8319, 0.4986, 0.0129], ["N", 0.0044, 0.8329, 0.0128], ["N", 0.0013, 0.3325, 0.0129], ["Ga", 0.1657, 0.6662, 0.0525], ["Ga", 0.3305, 0.9998, 0.0537], ["Ga", 0.1663, 0.1662, 0.0531], ["Ga", 0.3334, 0.4993, 0.0532], ["Ga", 0.5003, 0.83, 0.0538], ["Ga", 0.5007, 0.3343, 0.0525], ["Ga", 0.6675, 0.6676, 0.0524], ["Ga", 0.8331, 0.9999, 0.0519], ["Ga", 0.671, 0.1706, 0.0534], ["Ga", 0.8335, 0.5001, 0.0523], ["Ga", 0.0004, 0.8329, 0.0525], ["Ga", 0.0002, 0.3338, 0.0524], ["N", 0.0, 0.5, 0.0661], ["N", 0.1667, 0.8333, 0.0661], ["N", 0.0, 0.0, 0.0661], ["N", 0.1667, 0.3333, 0.0661], ["N", 0.3333, 0.6667, 0.0661], ["N", 0.3333, 0.1667, 0.0661], ["N", 0.5, 0.5, 0.0661], ["N", 0.6667, 0.8333, 0.0661], ["N", 0.5, 0.0, 0.0661], ["N", 0.6667, 0.3333, 0.0661], ["N", 0.8333, 0.6667, 0.0661], ["N", 0.8333, 0.1667, 0.0661], ["Ga", 0.0, 0.5, 0.106], ["Ga", 0.1667, 0.8333, 0.106], ["Ga", 0.0, 0.0, 0.106], ["Ga", 0.1667, 0.3333, 0.106], ["Ga", 0.3333, 0.6667, 0.106], ["Ga", 0.3333, 0.1667, 0.106], ["Ga", 0.5, 0.5, 0.106], ["Ga", 0.6667, 0.8333, 0.106], ["Ga", 0.5, 0.0, 0.106], ["Ga", 0.6667, 0.3333, 0.106], ["Ga", 0.8333, 0.6667, 0.106], ["Ga", 0.8333, 0.1667, 0.106], ["N", 0.1667, 0.6667, 0.119], ["N", 0.3333, 1.0, 0.119], ["N", 0.1667, 0.1667, 0.119], ["N", 0.3333, 0.5, 0.119], ["N", 0.5, 0.8333, 0.119], ["N", 0.5, 0.3333, 0.119], ["N", 0.6667, 0.6667, 0.119], ["N", 0.8333, 1.0, 0.119], ["N", 0.6667, 0.1667, 0.119], ["N", 0.8333, 0.5, 0.119], ["N", 0.0, 0.8333, 0.119], ["N", 1.0, 0.3333, 0.119], ["Ga", 0.1667, 0.6667, 0.159], ["Ga", 0.3333, 1.0, 0.159], ["Ga", 0.1667, 0.1667, 0.159], ["Ga", 0.3333, 0.5, 0.159], ["Ga", 0.5, 0.8333, 0.159], ["Ga", 0.5, 0.3333, 0.159], ["Ga", 0.6667, 0.6667, 0.159], ["Ga", 0.8333, 1.0, 0.159], ["Ga", 0.6667, 0.1667, 0.159], ["Ga", 0.8333, 0.5, 0.159], ["Ga", 0.0, 0.8333, 0.159], ["Ga", 1.0, 0.3333, 0.159], ["N", 0.0, 0.5, 0.172], ["N", 0.1667, 0.8333, 0.172], ["N", 0.0, 0.0, 0.172], ["N", 0.1667, 0.3333, 0.172], ["N", 0.3333, 0.6667, 0.172], ["N", 0.3333, 0.1667, 0.172], ["N", 0.5, 0.5, 0.172], ["N", 0.6667, 0.8333, 0.172], ["N", 0.5, 0.0, 0.172], ["N", 0.6667, 0.3333, 0.172], ["N", 0.8333, 0.6667, 0.172], ["N", 0.8333, 0.1667, 0.172], ["Ga", 0.0, 0.5, 0.212], ["Ga", 0.1667, 0.8333, 0.212], ["Ga", 0.0, 0.0, 0.212], ["Ga", 0.1667, 0.3333, 0.212], ["Ga", 0.3333, 0.6667, 0.212], ["Ga", 0.3333, 0.1667, 0.212], ["Ga", 0.5, 0.5, 0.212], ["Ga", 0.6667, 0.8333, 0.212], ["Ga", 0.5, 0.0, 0.212], ["Ga", 0.6667, 0.3333, 0.212], ["Ga", 0.8333, 0.6667, 0.212], ["Ga", 0.8333, 0.1667, 0.212], ["N", 0.1667, 0.6667, 0.225], ["N", 0.3333, 1.0, 0.225], ["N", 0.1667, 0.1667, 0.225], ["N", 0.3333, 0.5, 0.225], ["N", 0.5, 0.8333, 0.225], ["N", 0.5, 0.3333, 0.225], ["N", 0.6667, 0.6667, 0.225], ["N", 0.8333, 1.0, 0.225], ["N", 0.6667, 0.1667, 0.225], ["N", 0.8333, 0.5, 0.225], ["N", 0.0, 0.8333, 0.225], ["N", 1.0, 0.3333, 0.225], ["H", 0.3333, 1.0, 0.2458], ["H", 0.1667, 0.1667, 0.2458], ["H", 0.3333, 0.5, 0.2458], ["H", 0.5, 0.8333, 0.2458], ["H", 0.6667, 0.6667, 0.2458], ["H", 0.6667, 0.1667, 0.2458], ["H", 0.8333, 0.5, 0.2458], ["H", 0.0, 0.8333, 0.2458], ["H", 1.0, 0.3333, 0.2458], ["O", 0.8101, 0.1602, 0.609], ["N", 0.1564, 0.9477, 0.8141], ["O", 0.5405, 0.8022, 0.6949], ["O", 0.9838, 0.4962, 0.6112], ["O", 0.3356, 0.6591, 0.9636], ["N", 0.4582, 0.1022, 0.8999], ["Sc", 0.8127, 0.3153, 0.6296], ["La", 0.4348, 0.0247, 0.9433], ["N", 0.8237, 0.2423, 0.7182], ["La", 0.6037, 0.0473, 0.6857], ["O", 0.296, 0.5128, 0.6631], ["N", 0.7785, 0.9629, 0.8131], ["La", 0.8365, 0.9891, 0.932], ["O", 0.1581, 0.4985, 0.9148], ["N", 0.9999, 0.4984, 0.9602], ["N", 0.1782, 0.1316, 0.7459], ["O", 0.0048, 0.4191, 0.8505], ["La", 0.1978, 0.3411, 0.8792], ["O", 0.8601, 0.5326, 0.7392], ["Sc", 0.4708, 0.6999, 0.8464], ["Sc", 0.1793, 0.1624, 0.9385], ["O", 0.8999, 0.9736, 0.7122], ["O", 0.3342, 0.2127, 0.659], ["La", 0.3048, 0.0202, 0.7734], ["Sc", 0.0046, 0.9459, 0.7421], ["La", 0.6698, 0.0684, 0.7523], ["O", 0.8484, 0.6728, 0.9622], ["Sc", 0.9211, 0.6762, 0.7705], ["N", 0.1471, 0.4358, 0.7192], ["N", 0.4616, 0.3669, 0.7131], ["La", 0.4518, 0.3992, 0.8217], ["O", 0.5027, 0.5181, 0.9626], ["O", 0.503, 0.6448, 0.8054], ["Sc", 0.6325, 0.0204, 0.8144], ["O", 0.9836, 0.0363, 0.8563], ["O", 0.0152, 0.6003, 0.796], ["O", 0.3489, 0.1865, 0.6069], ["O", 0.4742, 0.9097, 0.7857], ["O", 0.1979, 0.3243, 0.828], ["Sc", 0.1729, 0.0742, 0.6294], ["Sc", 0.0265, 0.8259, 0.9417], ["La", 0.9951, 0.2247, 0.694], ["O", 0.7928, 0.0412, 0.6635], ["Sc", 0.1837, 0.6591, 0.9431], ["O", 0.3402, 0.1695, 0.9623], ["Sc", 0.5023, 0.3606, 0.9449], ["O", 0.0979, 0.981, 0.9143], ["La", 0.0273, 0.0724, 0.8095], ["O", 0.6881, 0.7212, 0.8448], ["N", 0.1991, 0.8436, 0.9596], ["O", 0.3451, 0.3013, 0.914], ["O", 0.3781, 0.8088, 0.9146], ["O", 0.9563, 0.66, 0.851], ["La", 0.9612, 0.7101, 0.6379], ["Sc", 0.7685, 0.9227, 0.8565], ["O", 0.3985, 0.9968, 0.664], ["Sc", 0.4331, 0.9281, 0.8804], ["La", 0.8323, 0.442, 0.6919], ["O", 0.7264, 0.8178, 0.8987], ["La", 0.4716, 0.4466, 0.6698], ["N", 0.2118, 0.4973, 0.7781], ["Sc", 0.3106, 0.8493, 0.6332], ["O", 0.0385, 0.2025, 0.9157], ["N", 0.7232, 0.5517, 0.7921], ["O", 0.2417, 0.8451, 0.8638], ["N", 0.16, 0.8805, 0.6135], ["La", 0.7587, 0.8242, 0.6815], ["O", 0.9769, 0.9358, 0.6483], ["Sc", 0.0321, 0.3398, 0.9435], ["O", 0.6639, 0.2603, 0.6629], ["Sc", 0.499, 0.2955, 0.8863], ["O", 0.0087, 0.9908, 0.9623], ["N", 0.5757, 0.9222, 0.8537], ["O", 0.4809, 0.01, 0.6115], ["Sc", 0.8642, 0.0246, 0.6265], ["N", 0.7224, 0.2228, 0.7891], ["O", 0.734, 0.8416, 0.6096], ["La", 0.4818, 0.6622, 0.9278], ["O", 0.6446, 0.4599, 0.913], ["O", 0.6468, 0.843, 0.9598], ["O", 0.6334, 0.4142, 0.8548], ["O", 0.3425, 0.244, 0.8598], ["N", 0.1462, 0.6864, 0.6597], ["Sc", 0.7167, 0.7396, 0.8028], ["N", 0.6617, 0.347, 0.6124], ["La", 0.6194, 0.3603, 0.7547], ["Sc", 0.1445, 0.5271, 0.6394], ["Sc", 0.1366, 0.4592, 0.818], ["O", 0.4205, 0.2784, 0.7829], ["O", 0.9728, 0.6547, 0.9142], ["Sc", 0.8233, 0.4995, 0.9433], ["O", 0.1016, 0.8356, 0.748], ["La", 0.2894, 0.6524, 0.6965], ["N", 0.0616, 0.1442, 0.6049], ["O", 0.8816, 0.8438, 0.7745], ["O", 0.765, 0.6113, 0.6712], ["O", 0.9617, 0.3759, 0.6611], ["N", 0.493, 0.1011, 0.7329], ["La", 0.3303, 0.1177, 0.704], ["O", 0.8517, 0.1714, 0.9602], ["N", 0.2768, 0.6628, 0.8288], ["O", 0.4041, 0.5636, 0.8768], ["N", 0.6519, 0.3212, 0.9598], ["La", 0.7722, 0.637, 0.8804], ["Sc", 0.1308, 0.7603, 0.8253], ["La", 0.9994, 0.4289, 0.7536], ["O", 0.3005, 0.6757, 0.6126], ["La", 0.1759, 0.0109, 0.8693], ["O", 0.1694, 0.3111, 0.9639], ["Sc", 0.3637, 0.6925, 0.7906], ["La", 0.106, 0.6091, 0.8791], ["Sc", 0.4937, 0.181, 0.6323], ["La", 0.296, 0.373, 0.7481], ["La", 0.8095, 0.4353, 0.8231]]}, "definitions": "The barrier for holes is the channel's valence edge less the insulator's, and that for electrons is the insulator's conduction edge less the channel's. By our own rule, the glass's valence edge passes over one filled level for every 20 anions, which in oxides usually puts it 0.2 to 0.7 eV under the highest, and with nitrogen can put it further. Its conduction edge passes over up to as many empty levels that are spread over fewer than ten atoms.", "run_times": ["r²SCAN and HSE06 on the channel's crystal (4 atoms): 11 s on 16 vCPUs (Intel Xeon).", "melt, quench and vibrations of the glass with PET-MAD, 6 runs (97 atoms): 1,672 to 2,139 s each on 4 vCPUs (AMD EPYC).", "r²SCAN relaxation of the glass in the DFT code, 6 runs (97 atoms): 268 to 889 s each on 16 vCPUs (AMD EPYC).", "levels of the glass in the DFT code, once with HSE06 and twice with dielectric-dependent PBE0, 6 runs (97 atoms): 283 to 752 s each on 16 vCPUs (AMD EPYC).", "melt and quench of the insulator on the channel with PET-MAD, 10 runs (282 atoms): 1,044 to 1,842 s each on 16 vCPUs (AMD EPYC, Intel Xeon).", "r²SCAN relaxation of the stack in the DFT code, 10 runs (372 atoms): 539 to 1,372 s each on 16 vCPUs (AMD EPYC, Intel Xeon)."]}